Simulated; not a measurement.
{"formula": "TiNb2Ir9", "space_group": "P4/mmm", "property": "plasma frequency and Fermi velocity", "method": {"name": "r²SCAN", "program": "The DFT code and BoltzTraP2 26.3.1", "known_error": "In our tests on 28 metals, its plasma frequencies missed the measured ones by 13% in the median and were mostly too high, most of all in the magnets Fe and FeSn, at 1.7 and 2.6 times the measured."}, "notes": ["BoltzTraP2 interpolated the bands from 5066 irreducible k-points. The sums over the Fermi surface are at 300 K, without spin–orbit coupling. The plasma frequency is Drude's, unscreened. All electrons are taken to have one mean free path λ, which isn't calculated. Correlations that make electrons heavier are left out."], "structure": {"cell": {"a": 3.883, "c": 11.651}, "sites": [["Ti", "1a", 0, 0, 0], ["Nb", "2g", 0, 0, 0.3304], ["Ir", "1c", 0.5, 0.5, 0], ["Ir", "2e", 0, 0.5, 0.5], ["Ir", "2h", 0.5, 0.5, 0.3328], ["Ir", "4i", 0, 0.5, 0.1654]], "relaxed_in": "r²SCAN", "starting_structure": "a calculated one from the Alexandria database"}, "values": {"plasma_frequency_eV": 5.25, "rms_fermi_velocity_1e5_m_per_s": 5.9, "resistivity_times_mean_free_path_1e-16_ohm_m2": 11.7, "lowest_plasma_frequency_eV": 4.95, "highest_plasma_frequency_eV": 5.39, "resistivity_times_mean_free_path_along_best_axis_1e-16_ohm_m2": 11.0, "resistivity_times_mean_free_path_along_worst_axis_1e-16_ohm_m2": 13.1}, "ground_state": {"method": "r²SCAN", "program": "dft", "energy_above_hull_meV_per_atom": 0, "magnetic_order": "none"}, "notes_on_the_results": {"notes": ["The plasma frequency is 5.39 eV in the ab plane and 4.95 along c, with a root mean square of 5.25. On their own k-mesh, these sums have 0.44 states per eV and atom at the Fermi level.", "The resistivity times λ is 11.0 × 10⁻¹⁶ Ω m² in the ab plane and 13.1 along c, with a harmonic mean of 11.7."]}, "run_times": {"this_property": ["r²SCAN single point with band energies (12 atoms, 256 k-points, bands at 56 k-points): 19 s on 4 vCPUs (AMD EPYC).", "r²SCAN single point with band energies, 16 runs (12 atoms, 256 k-points): from 12 s (bands at 126 k-points) to 32 s (bands at 844 k-points) on 16 vCPUs (AMD EPYC), summing to 6.6 min.", "BoltzTraP2, band interpolation and Boltzmann transport, 5 runs (12 atoms, 14 bands): from 7 s (56 irreducible k-points) to 37 s (1,836 irreducible k-points) on 4 vCPUs (AMD EPYC), summing to 73 s.", "BoltzTraP2, band interpolation and Boltzmann transport (12 atoms, 14 bands, 5,066 irreducible k-points): 1.9 min on 32 vCPUs (Intel Xeon).", "Together these used 2.9 vCPU-hours."]}}